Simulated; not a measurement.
{"subject": "Diffusion of one Mg adatom at an A step (with a square microfacet) of Zr(0001)", "series": ["Adatoms at an A step (with a square microfacet) of Zr(0001), in which the adatom changes", "Mg adatoms at an A step (with a square microfacet) of metals' close-packed faces, in which the substrate's metal changes"], "substrate": "The cell has Zr₁₀₈ and one adatom, in 9.55 × 22.64 Å at 90°, and is 26.0 Å high. It was cut from the hcp crystal (a = 3.185 Å in PBEsol, and r²SCAN+rVV10's c/a of 1.589), with close-packed rows along x, and its lowest 54 atoms are held. The slab is the vicinal (1 0 -1 8) face, whose straight steps have no kinks and lie only four or five rows apart. The clean slab was relaxed in each semilocal method, also from one random shake, which found nothing lower by over 0.02 eV. No other reconstruction was tried, whatever the real face does.", "method": {"PBEsol": "Plane-wave PAW in the DFT code, with a cutoff of 420 eV (the middle of a smooth one), 3 × 2 k-points shifted off Γ, Gaussian smearing of 0.15 eV extrapolated to zero, and a dipole correction. Sites and saddles were run without spin, unless a test of each found a lower magnetic state. Each site and saddle is converged to 0.03 eV/Å on DFT's own forces, and each saddle's DFT curvature along its path is negative or nearly zero, unless a doubt says otherwise. Forces had an SCF tolerance of 1e-6 eV an atom, which is looser than the default. Each energy had the default, and the program's search for lower electronic states. In a magnetic slab that search keeps the order of the slab's moments.", "r²SCAN+rVV10": "Converged in the same way at its own lattice constant (+1.5%), with a cutoff of 450 eV. PBEsol's points didn't give its barriers, so it had a search of its own, from those paths.", "RPBE": "Converged in the same way at its own lattice constant (+2.4%), with a cutoff of 420 eV. Its points began at PBEsol's, and it had no search of its own for other sites or paths.", "search": "The learned potential PET-MAD-S v1.6.0 and then PET-OMAD-S v1.0.0, corrected to this case's 48 PBEsol points, proposed the structures. From 21 unlike places it found 4 sites and traced 3 paths between sites, and 2 exchanges with one surface atom, of which DFT followed the lowest if it came within about 0.6 eV of the hops. Every energy here is DFT's, but which sites a saddle joins, and the stability of each point in other directions, rest on that corrected potential.", "left_out": "The energies have no zero-point or thermal part, and no spin–orbit coupling. The cell is neutral, and the surface has no defects but those named."}, "known_errors": ["Against 5 measured barriers along steps, r²SCAN+rVV10's median error is 35% (0.27 eV), and against 10 measured Ehrlich–Schwoebel barriers it is 0.15 eV (120% of their mean size), with 0.68 eV the worst. PBEsol's are 39% and 136%, and RPBE's 30% and 98%. Always guessing the median measured value would err by 18% and 0.05 eV (44%), so both miss our marks. It was noticed afterwards that one measured descent probably counts from a trap at the step's brink. Counted so, r²SCAN+rVV10's median error falls to 0.10 eV (85%), which still misses. Real steps have kinks, at which descent can be easier. On flat faces, mostly of metals, r²SCAN+rVV10's barriers have a median error of 26% against 87 measurements, which misses our mark of 20%.", "Against 26 measured adsorption energies of metal atoms, nearly all on metals, r²SCAN+rVV10's median error is 26% (0.53 eV; always guessing the measured median gives 15%), and it binds too strongly in 21. That misses our mark of 10%.", "A harder search from other starts, begun on another potential, was made for 7 random cases of this sort (1 slower one had not ended, and may do worse). It changed none of 27 barriers by over 0.03 eV, and 1 more had a value in only one of the searches. Rearranged structures are only met by chance, and it met one over 0.1 eV below the usual search's lowest in none of those cases.", "In 4 random cases at steps, one more layer with a finer k-mesh and more vacuum changed barriers by a mean of 0.02 eV (4% of their mean size) and at most 0.05 eV, and adsorption energies by a mean of 0.01 eV (1% or less of their mean size) and at most 0.01 eV. It changed one case's Ehrlich–Schwoebel barriers by more, from +0.09 to -0.06 eV by a hop, and from -0.07 to -0.16 by exchange. Wider terraces weren't tried. "], "meanings": "An adsorption energy is from the clean slab and the free atom, and is negative where the atom binds. The terrace's hop runs along the step, between the first and second rows behind the edge's own. A barrier for descending counts from the lowest site at the brink, or from the terrace's if the brink has none. An Ehrlich–Schwoebel barrier is the descent's saddle less that of the terrace's hop. In an exchange the adatom takes the place of an atom of the edge, and pushes it out to the step's foot. Exchange on the terrace and along the foot isn't covered, though on some (100) faces it is the terrace's easier move.", "doubts": ["Some of these results are doubtful; see the notes after them."], "energies_eV": {"barrier for hopping on the terrace": {"PBEsol": 0.032, "RPBE": 0.062}, "barrier for hopping along the step's foot": {"PBEsol": 0.236, "r²SCAN+rVV10": 0.244, "RPBE": 0.243}, "barrier for descending by a hop": {"PBEsol": 0.657, "r²SCAN+rVV10": 0.735, "RPBE": 0.589}, "Ehrlich–Schwoebel barrier, by a hop": {"PBEsol": 0.732, "RPBE": 0.625}, "barrier for descending by exchange": {"PBEsol": 0.622, "r²SCAN+rVV10": 0.75, "RPBE": 0.642}, "Ehrlich–Schwoebel barrier, by exchange": {"PBEsol": 0.696, "RPBE": 0.677}, "energy at the step's foot, from the terrace": {"PBEsol": -0.431, "RPBE": -0.383}, "adsorption energy at the step's foot": {"PBEsol": -2.357, "r²SCAN+rVV10": -2.426, "RPBE": -1.878}}, "not_found": ["r²SCAN+rVV10 has no barrier for hopping on the terrace, as its search found no stable site or no path for that."], "agreement_between_methods": ["The barrier for hopping along the step's foot spans 0.008 eV among these 3 methods, or 3% of their mean size.", "The adsorption energy at the step's foot spans 0.548 eV among these 3 methods, or 25% of their mean size.", "Of descent by a hop and descent by exchange, descent by a hop is lower in RPBE, while descent by exchange is lower in PBEsol, while the two lie within 0.02 eV in r²SCAN+rVV10.", "They agree on the sign of each energy that more than one of them gives."], "rates_per_second": {"about": "At 25, 100, 250 and 400 °C, for crossing one copy of that saddle from the site that its barrier counts from, by transition-state theory with no tunnelling or recrossing. Every method takes PBEsol's prefactors, which treat the adatom alone, on a held slab, as a quantum harmonic oscillator. The prefactors haven't been checked against measurements, and an error of 0.1 eV in a barrier changes a rate 49-fold at 25 °C and 5.6-fold at 400 °C.", "hopping on the terrace": {"prefactor": "2.5e12, 2.5e12, 2.4e12, 2.4e12 (from vibrations of 2.2, 2.6 and 6.4 THz at the site, and 2.3 and 6.6 THz across the saddle)", "note": "The barrier is under 3 kT from 25 °C in PBEsol and RPBE. The motion is then no longer by separate hops, and the rate is only a scale.", "PBEsol": "7.1e11, 9.1e11, 1.2e12, 1.4e12", "RPBE": "2.2e11, 3.6e11, 6.2e11, 8.4e11", "fastest_over_slowest": "3.2, 2.5, 1.9, 1.7"}, "hopping along the step's foot": {"prefactor": "3.6e12, 3.5e12, 3.5e12, 3.5e12 (from vibrations of 3.1, 3.9 and 6.1 THz at the site, and 3.2 and 6.5 THz across the saddle)", "PBEsol": "3.6e8, 2.3e9, 1.9e10, 6.0e10", "r²SCAN+rVV10": "2.7e8, 1.8e9, 1.6e10, 5.3e10", "RPBE": "2.8e8, 1.9e9, 1.6e10, 5.3e10", "fastest_over_slowest": "1.4, 1.3, 1.2, 1.1"}, "descending by a hop": {"prefactor": "1.9e12, 1.9e12, 1.9e12, 1.9e12 (from vibrations of 1.3, 2.6 and 6.6 THz at the site, and 2.4 and 5.1 THz across the saddle)", "PBEsol": "1.5e1, 2.5e3, 8.8e5, 2.3e7", "r²SCAN+rVV10": "7.2e-1, 2.2e2, 1.6e5, 5.9e6", "RPBE": "2.1e2, 2.1e4, 4.0e6, 7.3e7", "fastest_over_slowest": "2.9e2, 94, 25, 12"}, "descending by exchange": {"prefactor": "2.5e12, 2.5e12, 2.4e12, 2.4e12 (assumed to be that for hopping on the terrace, so these rates may be tenfold off or more)", "PBEsol": "7.5e1, 9.7e3, 2.5e6, 5.4e7", "r²SCAN+rVV10": "5.2e-1, 1.8e2, 1.5e5, 5.9e6", "RPBE": "3.5e1, 5.2e3, 1.6e6, 3.8e7", "fastest_over_slowest": "1.5e2, 54, 17, 9.1"}}, "sites_and_saddles_in_PBEsol": {"terrace site": {"nearest_neighbours_A": "1 Zr at 2.94, 2 Zr at 3.11", "distance_beyond_the_edge's_row_A": -3.87, "height_over_the_edge's_row_A": 2.42, "most_displaced_atom_of_the_slab": "Zr, by 0.13 Å", "adatom's_Hirshfeld_moment_muB": 0.0, "change_in_the_work_function_eV": -0.18, "atoms_around_the_adatom_A": "Mg 0.00 0.00 0.00; Zr 0.00 -1.02 -2.75; Zr 1.58 1.75 -2.03; Zr -1.58 1.74 -2.03; Zr 3.17 -1.03 -2.54; Zr -3.17 -1.03 -2.54"}, "saddle on the terrace": {"energy_over_the_terrace_site_eV": 0.032, "nearest_neighbours_A": "1 Zr at 2.83, 1 Zr at 3.16", "distance_beyond_the_edge's_row_A": -4.52, "height_over_the_edge's_row_A": 2.45, "most_displaced_atom_of_the_slab": "Zr, by 0.21 Å", "adatom's_Hirshfeld_moment_muB": 0.0, "change_in_the_work_function_eV": -0.18, "adatom's_rough_share_of_the_motion_along_the_path": 0.96, "atoms_around_the_adatom_A": "Mg 0.00 0.00 0.00; Zr 0.75 -0.34 -2.71; Zr -0.87 2.37 -1.90; Zr -2.41 -0.38 -2.43; Zr 2.25 2.33 -1.80; Zr -0.86 -3.04 -2.94"}, "site at the brink": {"energy_over_the_terrace_site_eV": 0.106, "nearest_neighbours_A": "1 Zr at 2.83, 1 Zr at 3.16, 1 Zr at 3.24", "distance_beyond_the_edge's_row_A": -1.57, "height_over_the_edge's_row_A": 2.43, "most_displaced_atom_of_the_slab": "Zr, by 0.28 Å", "adatom's_Hirshfeld_moment_muB": 0.0, "change_in_the_work_function_eV": -0.14, "atoms_around_the_adatom_A": "Mg 0.00 0.00 0.00; Zr 0.12 -0.52 -2.78; Zr -1.44 1.99 -1.99; Zr 1.65 1.98 -1.97; Zr -3.02 -0.52 -2.39; Zr 3.26 -0.52 -2.40"}, "saddle of the descent by a hop": {"energy_over_the_terrace_site_eV": 0.764, "nearest_neighbours_A": "2 Zr at 3.08", "distance_beyond_the_edge's_row_A": 1.38, "height_over_the_edge's_row_A": 2.18, "most_displaced_atom_of_the_slab": "Zr, by 0.07 Å", "adatom's_Hirshfeld_moment_muB": 0.0, "change_in_the_work_function_eV": -0.16, "adatom's_rough_share_of_the_motion_along_the_path": 0.97, "atoms_around_the_adatom_A": "Mg 0.00 0.00 0.00; Zr 1.58 -0.90 -2.49; Zr -1.59 -0.90 -2.48; Zr -0.01 -3.42 -2.88; Zr 1.58 1.64 -4.26; Zr -1.60 1.64 -4.26"}, "saddle of the descent by exchange": {"energy_over_the_terrace_site_eV": 0.728, "nearest_neighbours_A": "1 Zr at 2.94, 1 Zr at 3.01, 1 Zr at 3.02, 1 Zr at 3.30, 1 Zr at 3.43, 1 Zr at 3.44", "distance_beyond_the_edge's_row_A": -0.42, "height_over_the_edge's_row_A": 0.99, "most_displaced_atom_of_the_slab": "Zr, by 2.25 Å, with its neighbours 1 Zr at 2.63, 1 Mg at 2.94, 1 Zr at 2.95, 1 Zr at 3.01 Å", "adatom's_Hirshfeld_moment_muB": 0.0, "change_in_the_work_function_eV": -0.03, "adatom's_rough_share_of_the_motion_along_the_path": 0.45, "atoms_around_the_adatom_A": "Mg 0.00 0.00 0.00; Zr -1.04 2.64 -0.76; Zr -1.63 -2.03 -1.52; Zr 1.67 -2.05 -1.46; Zr 3.17 0.52 -0.77; Zr 1.42 0.50 -3.08; Zr -3.29 0.64 -0.80; Zr -1.59 0.53 -3.19"}, "site at the step's foot": {"energy_over_the_terrace_site_eV": -0.431, "nearest_neighbours_A": "2 Zr at 3.04, 1 Zr at 3.15, 2 Zr at 3.36", "distance_beyond_the_edge's_row_A": 3.03, "height_over_the_edge's_row_A": 0.07, "most_displaced_atom_of_the_slab": "Zr, by 0.10 Å", "adatom's_Hirshfeld_moment_muB": 0.0, "change_in_the_work_function_eV": -0.06, "atoms_around_the_adatom_A": "Mg 0.00 0.00 0.00; Zr -1.59 -0.44 -2.55; Zr 1.59 -0.44 -2.56; Zr 0.00 2.35 -2.10; Zr 1.55 -2.88 -0.75; Zr -1.57 -2.88 -0.75"}, "saddle along the step's foot": {"energy_over_the_terrace_site_eV": -0.195, "nearest_neighbours_A": "1 Zr at 2.86, 2 Zr at 3.27, 1 Zr at 3.39", "distance_beyond_the_edge's_row_A": 3.42, "height_over_the_edge's_row_A": 0.05, "most_displaced_atom_of_the_slab": "Zr, by 0.10 Å", "adatom's_Hirshfeld_moment_muB": 0.0, "change_in_the_work_function_eV": -0.08, "adatom's_rough_share_of_the_motion_along_the_path": 0.9, "atoms_around_the_adatom_A": "Mg 0.00 0.00 0.00; Zr 0.00 -0.87 -2.72; Zr -1.56 1.94 -2.12; Zr 1.57 1.94 -2.12; Zr 0.00 -3.27 -0.88; Zr -3.15 -0.83 -2.57; Zr 3.15 -0.83 -2.57"}}, "clean_surface": {"work_function_eV": {"PBEsol": 3.89, "r²SCAN+rVV10": 3.81, "RPBE": 3.64}, "largest_Hirshfeld_moment_of_an_atom_muB": {"PBEsol": 0.0, "r²SCAN+rVV10": 1.02, "RPBE": 0.37}}, "free_atom": {"moment_muB": {"PBEsol": 0.0, "r²SCAN+rVV10": 0.0, "RPBE": 0.0}}, "notes_on_the_results": {"doubts": ["For the terrace site, site at the step's foot and saddle along the step's foot, the program warned in RPBE that it couldn't confirm the electronic state as the lowest.", "The clean slab is magnetic in r²SCAN+rVV10 (up to 1.02 μB on an atom) and RPBE (up to 0.37 μB on an atom), but not in PBEsol. That magnetism may be an error of the functional, which its values then carry."]}, "run_times": ["r²SCAN+rVV10 relaxation of a bulk metal in the DFT code (2 atoms): 15 s on 8 vCPUs (AMD EPYC).", "r²SCAN+rVV10 relaxation of a clean slab (108 atoms): 445 s on one H100.", "PBEsol relaxation of a bulk metal in the DFT code (2 atoms): 10 s on 8 vCPUs (AMD EPYC).", "PBEsol relaxation of a clean slab, 2 runs (108 atoms): 20 to 35 s each on one H100.", "search for sites and paths on the learned potential PET-MAD-S v1.6.0 (109 atoms): 687 s on 8 vCPUs (Intel Xeon).", "PBEsol single points that steer the search in the DFT code, 8 runs (109 atoms): 10 to 21 s each on one H100.", "search for sites and paths on the learned potential PET-OMAD-S v1.0.0, corrected to the DFT points so far, 5 runs (109 atoms): 230 to 480 s each on 8 vCPUs (AMD EPYC, Intel Xeon).", "PBEsol points that settle a minimum, and its search for lower states, in the DFT code, 3 runs (109 atoms): 43 to 45 s each on one H100.", "PBEsol points that settle a saddle, and its search for lower states, in the DFT code, 5 runs (109 atoms): 41 to 58 s each on one H100.", "PBEsol single point of a clean slab, with the search for lower states, in the DFT code (108 atoms): 33 s on one H100.", "PBEsol states of a free atom in the DFT code (1 atoms): 6 s on 8 vCPUs (AMD EPYC).", "PBEsol single points for the adatom's vibrations in the DFT code, 6 runs (109 atoms): 24 to 31 s each on one H100.", "r²SCAN+rVV10 single point of a clean slab, with the search for lower states, in the DFT code (108 atoms): 83 s on one H100.", "r²SCAN+rVV10 states of a free atom in the DFT code (1 atoms): 36 s on 8 vCPUs (AMD EPYC).", "r²SCAN+rVV10 points that settle a minimum, and its search for lower states, in the DFT code, 3 runs (109 atoms): 100 to 140 s each on one H100.", "r²SCAN+rVV10 points that settle a saddle, and its search for lower states, in the DFT code, 4 runs (109 atoms): 114 to 712 s each on one H100.", "r²SCAN+rVV10 single points that steer the search in the DFT code, 2 runs (109 atoms): 46 to 47 s each on one H100.", "RPBE relaxation of a bulk metal in the DFT code (2 atoms): 9 s on 8 vCPUs (AMD EPYC).", "RPBE relaxation of a clean slab, 2 runs (108 atoms): 68 to 99 s each on one H100.", "RPBE single point of a clean slab, with the search for lower states, in the DFT code (108 atoms): 57 s on one H100.", "RPBE states of a free atom in the DFT code (1 atoms): 7 s on 8 vCPUs (AMD EPYC).", "RPBE points that settle a minimum, and its search for lower states, in the DFT code, 3 runs (109 atoms): 74 to 125 s each on one H100.", "RPBE points that settle a saddle, and its search for lower states, in the DFT code, 4 runs (109 atoms): 76 to 96 s each on one H100."]}